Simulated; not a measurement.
{"step": "CH2OH* → CHOH* + H*", "face": "CoSi(100)", "about": "Part of a network of reactions for the thermal atomic layer deposition of CoSi on itself. The slab was cut from the crystal at rev-vdW-DF2's lattice (a = 4.419 Å), and is 7.5 Å thick, with its lowest 50% of atoms held and Co and Si outermost. In rev-vdW-DF2 it had the lowest surface energy, by only 1 to 3%, of 29 endings of 6 low-index faces that aren't polar, each in its smallest cell, at chemical potentials midway between those of the film's equilibria with its two neighbouring solids. In rev-vdW-DF2's tests of this slab with Cl, CO and an adatom, a finer k-mesh than the energies' moved an energy of adsorption by up to 0.008 eV (0.5%), a wider cell (where the site was the same) by 0.005 eV (0.3%), and more held layers by 0.01 eV (0.7%), where the percentages are of those energies' mean size. The clean slab has no moment in rev-vdW-DF2, but r²SCAN+rVV10 has a magnetic state that is 20 meV an atom lower, which isn't used.", "method": "Plane-wave PAW DFT in our DFT code. rev-vdW-DF2 made the structures and vibrations, from starts that learned potentials proposed, and r²SCAN+rVV10, optB88-vdW and RPBE are single points on those structures. optB88-vdW is close kin to rev-vdW-DF2, so their agreement shows little, and RPBE has no dispersion, so it binds large fragments too weakly. A star marks what is adsorbed. Each fragment is alone in its cell on a clean face, where a film that grows is crowded and rough. Energies are electronic, with no zero-point energy unless they say so. The slab is Co48Si48, with its lowest 48 atoms held, in a cell of 1.17 nm² by 22.5 Å, with a dipole correction. Its k-mesh is 2×2 shifted for structures and 3×3 for energies, which are extrapolated from a Gaussian smearing of 0.2 eV. Each energy had a search for lower electronic states. rev-vdW-DF2's also tested for a magnet, and the other methods have spin only where it found one. Wavenumbers are with the slab held still, so by the reduced mass the stretch of a bond to one of its atoms is too low, by up to about half where that atom is much the lighter. Reactants and products are each at their lowest found, and apart, from runs that aren't among those timed here. Atoms count as bonded within 1.22 times the sum of their covalent radii plus 0.1 Å, and hollows of different stacking aren't told apart.", "search": "The learned potential PET-MAD began 18 scans and 40 guesses with the bonds half made, and refined the lowest, which it also tried at 24 other places. Another learned potential climbed from 32 copies of the lowest tops. DFT tried 4 of the lowest paths, and a lower one may exist. Moves between sites and conformers are taken to be faster than the step. One calculator jumped between all these structures, which is the likely cause of any warning on its trajectory's energy.", "known_errors": ["Against 15 barriers of small molecules on Ru, Rh, Ir and NiAl, derived from measurements (three are those of functionals that match molecular beams, one of them RPBE), the mean absolute error was 0.41 eV (46% of the mean size) in rev-vdW-DF2, 0.50 (55%) in r²SCAN+rVV10, 0.35 (39%) in optB88-vdW and 0.16 (18%) in RPBE. On average rev-vdW-DF2 put the 7 from the gas 0.56 eV (77%) too low, the 5 splittings on the surface 0.29 eV (31%) too low and the 3 recombinations 0.28 eV (22%) too high. In rev-vdW-DF2, 29 differences between them of over 0.2 eV (0.87 on average) were 58% off, and 86% had the right sign. So rev-vdW-DF2 missed our pass mark (0.2 eV and 25%, with differences under 50% off and 85% right in sign). RPBE met it. Trends between faces are barely tested. No measured case had a halogen, a precursor or a large ligand, or was on Mo or a silicide.", "A random 162 steps were searched again on PET-MAD alone, about three times as hard and from another seed. In rev-vdW-DF2 its top was over 0.1 eV lower (about 14% of a typical barrier) in 24, and that much higher in 11. Only 10 of the lower ones were converged saddles that lead to the products, and those were at most 0.5 eV lower.", "As a test of the program alone, VASP made r²SCAN+rVV10 single points on the same structures for 1099 steps of smaller fragments without spin. Its barriers differed from our DFT code's by a mean 0.004 eV (0.6% of their mean size), and by at most 0.03."], "outcome": "The top is a saddle that was converged on DFT's forces, with a negative curvature along its mode. DFT relaxations from its two sides gave the structures before and after it. Those could stop at 0.05 eV/Å, so either may be a shelf and no true minimum.", "top_above_the_reactants_eV": {"rev-vdW-DF2": 0.47, "r²SCAN+rVV10": 0.56, "optB88-vdW": 0.55, "RPBE": 0.5, "range": "0.09 eV, 17% of their mean size (0.09 eV without RPBE)"}, "reaction_energy_eV": {"rev-vdW-DF2": 0.24, "r²SCAN+rVV10": 0.26, "optB88-vdW": 0.32, "RPBE": 0.32, "range": "0.08 eV, 28% of their mean size (0.08 eV without RPBE)", "signs": "agree"}, "rates": {"about": "By transition-state theory, at kT/h over the highest in free energy of the top and the two sides, with no tunnelling, diffusion or count of equivalent paths. Where two fragments meet, a constant is per site, and is to be multiplied by both coverages. The adsorbate's atoms vibrate harmonically on a rigid slab, with imaginary modes and those under 50 cm⁻¹ raised to that, which understates the entropy of what is loosely bound.", "°C": [200, 300, 400], "forward": {"rev-vdW-DF2_zero_point_change_to_the_top_eV": -0.16, "rev-vdW-DF2_prefactor_over_the_top_at_300_°C_per_s": "1.1e+13", "log10_rate_constant_per_s": {"rev-vdW-DF2": [9.6, 10.3, 10.7], "r²SCAN+rVV10": [8.7, 9.5, 10.1], "optB88-vdW": [8.8, 9.6, 10.2], "RPBE": [9.3, 10.0, 10.6], "range": [0.9, 0.8, 0.6], "range_without_RPBE": [0.9, 0.8, 0.6]}}, "backward": {"rev-vdW-DF2_zero_point_change_to_the_top_eV": -0.01, "rev-vdW-DF2_prefactor_over_the_top_at_300_°C_per_s": "1.3e+13", "log10_rate_constant_per_s": {"rev-vdW-DF2": [10.7, 11.2, 11.5], "r²SCAN+rVV10": [10.1, 10.7, 11.1], "optB88-vdW": [10.8, 11.2, 11.6], "RPBE": [11.3, 11.7, 11.9], "range": [1.2, 1.0, 0.8], "range_without_RPBE": [0.7, 0.5, 0.5]}}}, "in_rev-vdW-DF2": {"apart": {"CH2OH*": "C to 1 Si; O to 1 Co", "CHOH*": "C to 1 Co and 1 Si", "H*": "H to 1 Co and 1 Si"}, "along_the_path": {"before": {"eV_against_the_top_on_the_structures_mesh": -0.28, "parting_C1–H2_Å": 1.18, "bonded": "C to 1 Co and 1 Si; H to 1 Co"}, "top": {"eV_against_the_top_on_the_structures_mesh": 0.0, "parting_C1–H2_Å": 1.72, "bonded": "C to 1 Co and 1 Si; H to 1 Co"}, "after": {"eV_against_the_top_on_the_structures_mesh": -0.04, "parting_C1–H2_Å": 2.15, "bonded": "C to 1 Co and 1 Si; H to 1 Co"}}, "at_the_top": {"bonds_to_the_slab_Å": {"C1–Si(s)": [1.93], "C1–Co(s)": [2.1], "H2–Co(s)": [1.5]}, "own_bonds_Å": {"C1–H3": 1.1, "C1–O4": 1.37, "O4–H5": 0.99}, "bader_charge_e": -0.69, "bader_charges_e": {"C1": -0.14, "H2": -0.08, "H3": 0.06, "O4": -1.05, "H5": 0.53}, "work_function_eV": {"clean": 4.79, "with_it": 4.92}, "d_band_centre_of_the_bonded_atoms_when_clean_eV": -1.05, "largest_move_of_a_slab_atom_Å": 0.12, "wavenumbers_cm-1": "563i 103 135 293 334 452 537 546 975 1064 1183 1353 1941 3008 3383", "structure_Å": "C1 0.00 0.00 1.66; H2 -0.31 1.68 1.49; H3 0.83 0.27 2.33; O4 -1.05 -0.46 2.43; H5 -1.73 -0.85 1.84; Si(s) 0.65 -0.90 0.09; Co(s) -0.39 1.28 0.05"}}, "run_times": ["a search for a fragment's poses with the learned potential PET-MAD (101 atoms): 299 s on 16 vCPUs (AMD EPYC).", "a search for a step's saddles with the learned potential PET-MAD (101 atoms): 1,803 s on 16 vCPUs (AMD EPYC).", "rev-vdW-DF2 search for a saddle and its ends in our DFT code, with the learned potential PET-MAD choosing the steps, 2 runs (101 atoms): 427 to 1,458 s each on 16 vCPUs (AMD EPYC).", "rev-vdW-DF2 relaxation of a slab in our DFT code (96 atoms): 26 s on 16 vCPUs (AMD EPYC).", "rev-vdW-DF2 single point on a slab in our DFT code, with a search for lower electronic states, 3 runs (96 to 101 atoms): 20 to 522 s each on 16 vCPUs (AMD EPYC).", "r²SCAN+rVV10 single point on a slab in our DFT code, with a search for lower electronic states, 2 runs (96 to 101 atoms): 140 to 215 s each on 16 vCPUs (AMD EPYC).", "optB88-vdW single point on a slab in our DFT code, with a search for lower electronic states, 2 runs (96 to 101 atoms): 38 to 69 s each on 16 vCPUs (AMD EPYC).", "RPBE single point on a slab in our DFT code, with a search for lower electronic states, 2 runs (96 to 101 atoms): 33 to 65 s each on 16 vCPUs (AMD EPYC).", "searches for saddles and their ends with a learned potential, and not DFT (101 atoms): 9 s on one shared H100.", "rev-vdW-DF2 force constants of an adsorbate by finite differences in our DFT code (101 atoms): 457 s on 16 vCPUs (AMD EPYC)."]}